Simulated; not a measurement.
{"formula": "HfCl2F2", "space_group": "P2/c", "property": "relaxed structure and formation energy", "method": {"name": "r²SCAN+rVV10", "program": "dft", "known_error": "On crystals of molecules or chains in our tests, it missed measured formation enthalpies by 0.07 eV per atom and volumes by 3% on average; but in 131 F-rich crystals, r²SCAN+rVV10, mostly without a U, made every volume smaller than the measured one, by 6% on average. Its competing phases and elements may have used any of our builds. Put on one zero, their energies agreed within 0.13 meV per atom in nine of ten, but about one magnetic run in fifty ended in another state."}, "notes": ["A learned potential took the relaxation's first steps, and DFT finished it. No distortion of lower symmetry was looked for, except any that an order of spins or orbitals brings, so the crystal may be unstable against one.", "The values with spin–orbit coupling rest on a further run, with no atom moved. All the others leave it out.", "The hull is built from a list of measured and predicted phases of these elements, in the same method. Most of those were relaxed by a learned potential and then loosely by DFT, which in a few left the potential's cell as it was.", "In our tests the cohesive energies of 22 transition metals missed by 0.4 eV per atom on average, and a compound carries its elements' errors in proportion.", "The formation energy is relative to hcp Hf, Cl₂ molecules and F₂ molecules.", "Our list of phases has no other structure of this formula, so none was compared.", "The gap of a halide in r²SCAN+rVV10 is typically 25 to 35% too narrow, by our tests."], "values": {"formation_energy_eV_per_atom": -3.051, "energy_above_hull_meV_per_atom": 92, "cohesive_energy_eV_per_atom": 5.27, "band_gap_eV": 5.04, "gap_is_direct": true, "least_direct_gap_eV": 5.04, "density_g_per_cm3": 4.27, "volume_Å3_per_atom": 22.35, "magnetic_order": "none", "formation_energy_with_spin_orbit_eV_per_atom": -3.048, "band_gap_with_spin_orbit_eV": 5.01, "least_direct_gap_with_spin_orbit_eV": 5.01, "dimensions_of_bonding": 1, "is_polar": false, "nearest_neighbours_Å": {"Hf–F": 2.03, "Hf–Cl": 2.31}, "neighbours": {"Hf": "4 F (2 at 2.03 and 2 at 2.19 Å) and 2 Cl at 2.31 Å [HfF₄Cl₂ octahedron, angles 70 to 102°]", "Cl": "1 Hf at 2.31 Å", "F": "2 Hf at 2.03 and 2.19 Å (110° apart)"}, "shortest_distances_of_other_pairs_Å": {"Hf–Hf": 3.45}, "lowest_mixture_of_other_formulas": [{"formula": "HfCl4", "space_group": "P2/c", "share_of_atoms": 0.5, "formation_energy_eV_per_atom": -2.168, "structure_is_from": "the Materials Project"}, {"formula": "HfF4", "space_group": "P2_1/c", "share_of_atoms": 0.5, "formation_energy_eV_per_atom": -4.119, "structure_is_by_analogy": true}], "energy_above_that_mixture_meV_per_atom": 92}, "structure": {"cell": {"a": 5.582, "b": 7.813, "c": 5.173, "beta": 97.79}, "sites": [["Hf", "2e", 0, 0.1458, 0.25], ["Cl", "4g", 0.2745, 0.3323, 0.4726], ["F", "4g", 0.1848, 0.0717, 0.9579]], "relaxed_in": "r²SCAN+rVV10", "before_relaxation": {"source": "a calculated one, made by putting other elements into a structure from the Materials Project or the Crystallography Open Database and relaxing it with the learned potential PET-OMat", "space_group": "P2/c", "cell": {"a": 6.588, "b": 7.85, "c": 5.384, "beta": 102.92}, "sites": [["Hf", "2e", 0, 0.1398, 0.25], ["Cl", "4g", 0.2528, 0.325, 0.4635], ["F", "4g", 0.1535, 0.077, 0.9719]]}}, "notes_on_the_results": {"notes": ["Through its 2 Cl and 4 F, Hf shares edges with 2 Hf.", "The strongest bonds, judged by their lengths, form chains, and the shortest contact between those is Cl–Cl at 3.55 Å.", "The HfF₄ in the mixture lies 9 meV per atom below a measured form, which is in space group C2/c (COD 1539700).", "No moments survive from a start with parallel spins.", "The band gap is direct, at Γ."]}, "run_times": {"relaxation_and_ground_state": ["r²SCAN+rVV10 single point, 2 runs (10 atoms): 10 s (36 k-points) and 27 s (40 k-points, spin-polarised) on 4 vCPUs (Intel Xeon).", "r²SCAN+rVV10 relaxation, 3 runs (10 atoms): from 6 s (40 k-points, 2 steps) to 12 s (40 k-points, 8 steps) on 16 vCPUs (Intel Xeon), summing to 29 s.", "r²SCAN+rVV10 single point with band energies (10 atoms, 40 k-points, bands at 100 k-points): 12 s on 16 vCPUs (Intel Xeon).", "r²SCAN+rVV10 single point with band energies, 2 runs (10 atoms, 40 k-points): 14 s (bands at 15 k-points) and 15 s (bands at 10 k-points) on 4 vCPUs (Intel Xeon).", "r²SCAN+rVV10+SOC single point with band energies (10 atoms, 36 k-points, bands at 12 k-points): 16 s on 16 vCPUs (Intel Xeon).", "Together these used 20 vCPU-minutes."]}}